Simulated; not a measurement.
{"series": "Guests put into the same voids of amorphous W₃₉Si₂₃N₃₈, in which only the guest changes", "guest": "Li", "host": "amorphous W₃₉Si₂₃N₃₈", "what": "One extra Li atom, put in turn into each cell's roomiest void and the roomiest that lies 4.5 Å or more from that, and the lowest way that was found out of the place in which it comes to rest. That can be the site of a host atom, which it has pushed away. These are single hops, often uphill or with neighbours moving too, and not a path across the film.", "method": "Plane-wave PAW DFT in our DFT code, in neutral cells at the host's own lattice, with a Gaussian smearing of 0.1 eV and no vibrational terms. r²SCAN relaxed the atoms to about 0.025 eV/Å, and ran climbing-image elastic bands to 0.06, at the one k-point (¼, ¼, ¼) and without the program's default test that a top has only one unstable direction. Its energies are single points with a search for lower electronic states, on a shifted 2×2×2 mesh, with a smooth cutoff centred on 510 eV, and are extrapolated to no smearing. PBEsol and RPBE have the same structures, scaled to the host's volume in that functional, with no relaxation or search of their own, so a very low barrier can come out negative. They start from r²SCAN's state, or for a foreign guest from V to Ni afresh, with a moment on it.", "search": "The learned potential PET-MAD-S 1.6 let the guest fall, up to six times, to any lower state that it found within 2 Å or behind a barrier under 0.3 eV. It then pulled it in up to 16 directions until it rested in a well 2 Å or more away, and relaxed up to six of those paths. r²SCAN ran up to four of the lowest. From r²SCAN's start, another learned potential then made bands to up to 32 points around the guest, and r²SCAN ran up to three of the lowest. Where r²SCAN met a lower start, both searches proposed again from there, for up to six rounds in all. r²SCAN's lowest band from the last start that moves the guest 1.8 Å or more is given, with any that ends in a well preferred.", "definitions": "The solution energy is the cell's with the guest, less the host's and that of an atom of the guest's element. Where the host relaxed to a lower state once the guest was taken out, that state is the reference (host_settled_by_eV). The barrier is the path's top over its start, and the top over the element is the sum of those two. Any settling of the glass along the path counts in its top and end. An element's reference is its crystal, relaxed in each functional: body-centred cubic Li. A rate is (kT/h) exp(−barrier/kT), with that prefactor assumed, for a guest that is already at the start. It ignores the hop back, and so is no rate of diffusion. Neighbours lie within 0.45 Å of the sum of the two covalent radii. Charges and volumes are Bader's, and are null where the program warned of unstable basins at or beside the guest, and for Be, whose charges proved erratic. Moments are Hirshfeld's, and in a host that is otherwise no magnet a small one on the cell alone may be an artefact. atoms_near lists those within 3.6 Å of the guest, by their x, y and z from it in Å. band is at the one k-point, and gives each image's distance of the guest from its start in Å, and its energy in eV. Of the other bands, an unfinished one was usually stopped as too high, so its top is no saddle, and one to no well ends under 0.05 eV below its top. band's_warnings are the program's own codes. estimated_change_at_a_relaxed_volume_eV comes from the pressures and the bulk modulus, and isn't included in any value.", "lab_check": "This missed its check. It rests on three loose measurements of Cu's activation energy, with a mark of 25% on average. The last probably includes the energy of solution, and our mean top over the element is 58% under it. We found no value that we could use for amorphous Ta–N, Ta–Si–N, Ti–Si–N, W–N or a carbide. In 32 scored cases in metallic glasses the same barrier was on average 53% off, and too low in all. So these single hops' barriers and rates shouldn't be taken for those of long-range diffusion. No solution energy was checked.", "known_errors": "Sites differ, so in nitrides and carbides a case's mean solution energy has a standard error of about 0.24 eV (34% of its typical size), and its mean barrier one of 0.23 eV (18%). In other hosts those are 0.16 eV (26%) and 0.18 eV (16%). A missed path leaves a barrier too high, and a missed site leaves a solution energy too high and usually its barrier too low. A settling of the glass that no run exposed counts as binding, and leaves a solution energy too low. The later rounds of the search lowered the first round's top by over 0.1 eV in 161 of 791 voids. In 5% of hops the motion across the top is chiefly the host's, so the barrier of the guest's own step may differ. In 15 cases, a search twice as hard from another seed moved 90 solution energies by a mean of 0.24 eV (31% of their mean size): 22 down and 14 up by over 0.1 eV, and at worst by 2.0. It moved 88 barriers by a mean of 0.29 eV (22% of their mean size): 22 down and 24 up by over 0.1 eV, and at worst by 2.5. It moved those 15 cases' mean barriers by a mean of 0.16 eV (12% of their mean size). Going from the one k-point to the mesh moved 1309 barriers of voids and vacancies by a mean of 0.05 eV (5% of their mean size), and a 3×3×3 mesh then moved 16 voids' barriers by a mean of 0.02 eV (1% of their mean size). VASP's r²SCAN, on the same structures, differed from 23 barriers by a mean of 0.005 eV (0.5% of their mean size). The test of a top's order left 13 voids' barriers unchanged, 12 of them in metallic glasses. Three more, in trial cells of nitrides, gave no comparison, as the repeat found a lower start. No larger cell was tried.", "the_host": {"cells": "3 periodic cells with no surface, chosen from four or five for a low energy and no strong Bragg peak, though so small a cell can be partly ordered or demixed. Learned potentials quenched them from the melt (NEP89, under 1 GPa, at about 7 and 30 K/ps), with springs to keep hot anions from pairing. The learned PET-MAD-S 1.6 annealed each briefly and kept whichever of 330 or more local disturbances, swaps of unlike atoms among them, lowered it, and r²SCAN relaxed it to about zero stress. Such a glass can still settle further, and a deposited film can be more porous, less pure or crystalline.", "atoms_in_a_cell": {"N": 43, "Si": 26, "W": 43}, "in_r²SCAN_without_spin": {"density_g_cm3": 10.99, "one_cell's_rough_bulk_modulus_GPa": 190, "states_at_the_Fermi_level_per_eV_and_atom": 0.27, "mean_Bader_charges_e": {"N": -1.89, "Si": 1.61, "W": 0.91}}}, "over_the_voids": {"solution_energy_eV": {"count": 6, "mean": {"r²SCAN": -1.34, "PBEsol": -1.37, "RPBE": -1.12}, "r²SCAN's_range": [-1.8], "r²SCAN's_standard_error": 0.18, "methods'_agreement_beyond_0.05_eV": {"on_each_member's_sign": {"agree": 6, "disagree": 0}, "on_each_pair's_order": {"agree": 13, "disagree": 0, "too_close_to_tell": 2}}}, "barrier_eV": {"count": 6, "mean": {"r²SCAN": 0.74, "PBEsol": 0.75, "RPBE": 0.69}, "r²SCAN's_range": [0.37, 0.95], "r²SCAN's_standard_error": 0.09, "methods'_agreement_beyond_0.05_eV": {"on_each_member's_sign": {"agree": 6, "disagree": 0}, "on_each_pair's_order": {"agree": 10, "disagree": 0, "too_close_to_tell": 5}}}, "top_over_the_element_eV": {"count": 6, "mean": {"r²SCAN": -0.6, "PBEsol": -0.62, "RPBE": -0.43}, "r²SCAN's_range": [-0.98], "r²SCAN's_standard_error": 0.16, "methods'_agreement_beyond_0.05_eV": {"on_each_member's_sign": {"agree": 5, "disagree": 0, "too_close_to_tell": 1}, "on_each_pair's_order": {"agree": 11, "disagree": 0, "too_close_to_tell": 4}}}}, "voids": [{"cell": 1, "solution_energy_eV": {"r²SCAN": -1.2, "PBEsol": -1.08, "RPBE": -0.95}, "barrier_eV": {"r²SCAN": 0.37, "PBEsol": 0.29, "RPBE": 0.32}, "top_over_the_element_eV": {"r²SCAN": -0.83, "PBEsol": -0.8, "RPBE": -0.63}, "end_over_start_eV": {"r²SCAN": 0.18, "PBEsol": 0.08, "RPBE": 0.15}, "log10_of_the_hop's_rate_per_s": {"100 °C": {"r²SCAN": 7.9, "PBEsol": 9.0, "RPBE": 8.5, "spread": 1.1}, "400 °C": {"r²SCAN": 10.4, "PBEsol": 11.0, "RPBE": 10.7, "spread": 0.6}}, "in_r²SCAN": {"start's_distance_from_the_void_Å": 2.0, "at_the_start": {"neighbours": {"N": {"count": 4, "shortest_Å": 1.9, "mean_Å": 2.0}, "Si": {"count": 4, "shortest_Å": 2.45, "mean_Å": 2.58}, "W": {"count": 1, "shortest_Å": 2.69, "mean_Å": 2.69}}, "charge_e": 0.87, "volume_Å³": 2.8, "moment_μB": 0.0, "atoms_near": "N 1.42 0.77 1.00; N -1.04 -1.49 -0.64; N -0.81 1.84 -0.47; N 1.28 0.45 -1.61; Si -0.01 1.50 -1.95; N 1.16 -2.22 0.41; Si 0.41 2.43 0.79; Si 0.39 -2.30 -1.15; Si 2.34 1.19 -0.47; W -0.92 -2.00 1.54; Si -2.72 -1.24 -0.51; N -2.81 -0.97 1.21; N -1.02 0.68 -3.06; Si 2.33 0.29 2.32; N 1.92 2.81 -0.20; N -3.20 0.25 -1.28; Si 1.64 -0.42 -3.08; N 1.48 -2.06 -2.50; N -0.11 2.46 2.60"}, "host_atoms_displaced_over_1_Å_at_the_start": {}, "rise_in_the_cell's_pressure_on_insertion_GPa": 0.94, "estimated_change_at_a_relaxed_volume_eV": {"solution_energy": -0.04, "barrier": 0.01}, "at_the_top": {"neighbours": {"N": {"count": 2, "shortest_Å": 1.95, "mean_Å": 2.06}, "Si": {"count": 3, "shortest_Å": 2.5, "mean_Å": 2.65}, "W": {"count": 2, "shortest_Å": 2.68, "mean_Å": 2.85}}, "charge_e": 0.89, "volume_Å³": 3.3, "moment_μB": 0.0, "atoms_near": "N 0.37 1.31 -1.40; N -1.54 -1.49 0.29; Si 1.66 1.85 -0.16; N 0.18 -2.02 -1.52; N 2.57 0.17 0.06; N 1.06 1.82 1.64; W 0.33 -2.59 0.59; Si -2.57 -0.10 0.84; Si -1.50 -1.81 -1.43; N -2.01 -0.31 -2.20; W -1.76 1.80 -1.66; Si 1.18 0.84 -2.83; N 0.07 -0.37 3.30; Si 1.31 0.81 3.03; N 2.51 -0.15 -2.57"}, "moving_most_across_the_top": "the guest", "at_the_end": {"neighbours": {"N": {"count": 3, "shortest_Å": 2.16, "mean_Å": 2.19}, "Si": {"count": 2, "shortest_Å": 2.48, "mean_Å": 2.49}, "W": {"count": 4, "shortest_Å": 2.99, "mean_Å": 3.13}}, "charge_e": 0.88, "volume_Å³": 3.3, "moment_μB": 0.0}, "jump_Å": 2.25, "neighbours_left_behind": 6, "other_atoms_that_moved_over_1_Å": [], "band": [[0.0, 0.0], [0.4, 0.08], [0.8, 0.2], [1.2, 0.3], [1.6, 0.35], [2.0, 0.29], [2.2, 0.16]], "other_bands'_tops_eV": ["0.35", "1.27", "1.19 (unfinished)", "1.28 (unfinished)"], "moved_with_spin": false, "rise_in_the_cell's_pressure_from_start_to_top_GPa": -0.2}}, {"cell": 1, "solution_energy_eV": {"r²SCAN": -1.64, "PBEsol": -1.65, "RPBE": -1.35}, "barrier_eV": {"r²SCAN": 0.93, "PBEsol": 0.81, "RPBE": 0.83}, "top_over_the_element_eV": {"r²SCAN": -0.7, "PBEsol": -0.84, "RPBE": -0.51}, "end_over_start_eV": {"r²SCAN": 0.79, "PBEsol": 0.67, "RPBE": 0.69}, "log10_of_the_hop's_rate_per_s": {"100 °C": {"r²SCAN": 0.3, "PBEsol": 2.0, "RPBE": 1.6, "spread": 1.7}, "400 °C": {"r²SCAN": 6.2, "PBEsol": 7.1, "RPBE": 6.9, "spread": 0.9}}, "in_r²SCAN": {"start's_distance_from_the_void_Å": 1.9, "at_the_start": {"neighbours": {"N": {"count": 3, "shortest_Å": 1.94, "mean_Å": 2.04}, "Si": {"count": 3, "shortest_Å": 2.67, "mean_Å": 2.74}, "W": {"count": 1, "shortest_Å": 2.96, "mean_Å": 2.96}}, "charge_e": 0.88, "volume_Å³": 3.3, "moment_μB": 0.0, "cell's_moment_μB": 0.4, "atoms_near": "N -0.54 0.66 1.74; N 0.77 -1.82 0.62; N -0.34 0.86 -1.91; Si 1.43 0.81 -2.11; Si 0.79 -2.29 -1.21; Si 0.00 2.27 1.70; Si 2.19 -1.22 1.45; W -1.43 -0.78 -2.47; Si -2.04 -0.09 2.14; N 3.04 -0.31 0.20; N -0.63 2.99 0.22; Si -0.26 -2.78 1.57; N -1.68 -1.83 2.11; N 1.66 2.38 1.53; N 1.70 -0.60 3.01; N -3.19 0.20 -1.49"}, "host_atoms_displaced_over_1_Å_at_the_start": {}, "rise_in_the_cell's_pressure_on_insertion_GPa": -0.14, "estimated_change_at_a_relaxed_volume_eV": {"solution_energy": 0.0, "barrier": 0.0}, "at_the_top": {"neighbours": {"N": {"count": 2, "shortest_Å": 2.12, "mean_Å": 2.2}, "Si": {"count": 3, "shortest_Å": 2.5, "mean_Å": 2.58}, "W": {"count": 2, "shortest_Å": 2.67, "mean_Å": 2.98}}, "charge_e": 0.89, "volume_Å³": 3.5, "moment_μB": 0.0, "cell's_moment_μB": 0.3, "atoms_near": "N -0.30 -0.55 2.03; N 2.12 -0.59 0.57; N -1.48 -1.99 0.09; Si 1.16 -1.57 1.57; Si -0.69 1.21 2.15; N 0.80 1.90 1.69; W -0.07 0.55 -2.61; Si 2.17 -0.99 -1.25; N -1.84 1.49 -1.52; N -2.22 1.18 1.44; N -1.54 -1.00 -2.42; N 1.00 2.16 -2.02; Si -2.89 1.20 -0.17; W -2.55 -1.13 1.74; N 0.94 -3.09 0.77; Si -2.63 -1.66 -1.20; N -3.34 -0.47 -0.19; W 0.34 -2.00 -2.76; Si -0.67 -3.46 0.15"}, "moving_most_across_the_top": "the guest", "at_the_end": {"neighbours": {"N": {"count": 2, "shortest_Å": 1.96, "mean_Å": 2.05}, "Si": {"count": 3, "shortest_Å": 2.61, "mean_Å": 2.72}, "W": {"count": 3, "shortest_Å": 2.68, "mean_Å": 2.92}}, "charge_e": 0.88, "volume_Å³": 3.3, "moment_μB": 0.0, "cell's_moment_μB": 0.4}, "jump_Å": 2.52, "neighbours_left_behind": 6, "other_atoms_that_moved_over_1_Å": [], "band": [[0.0, 0.0], [0.5, 0.12], [1.0, 0.41], [1.4, 0.71], [1.9, 0.91], [2.2, 0.83], [2.5, 0.77]], "other_bands'_tops_eV": ["0.91", "1.69 (unfinished)", "3.69 (unfinished)", "2.60 (unfinished)"], "moved_with_spin": false, "rise_in_the_cell's_pressure_from_start_to_top_GPa": -0.01}}, {"cell": 2, "solution_energy_eV": {"r²SCAN": -1.8, "PBEsol": -1.85, "RPBE": -1.52}, "barrier_eV": {"r²SCAN": 0.82, "PBEsol": 0.85, "RPBE": 0.75}, "top_over_the_element_eV": {"r²SCAN": -0.98, "PBEsol": -1.0, "RPBE": -0.77}, "end_over_start_eV": {"r²SCAN": 0.49, "PBEsol": 0.54, "RPBE": 0.48}, "log10_of_the_hop's_rate_per_s": {"100 °C": {"r²SCAN": 1.8, "PBEsol": 1.4, "RPBE": 2.7, "spread": 1.3}, "400 °C": {"r²SCAN": 7.0, "PBEsol": 6.8, "RPBE": 7.5, "spread": 0.7}}, "in_r²SCAN": {"start's_distance_from_the_void_Å": 0.8, "at_the_start": {"neighbours": {"N": {"count": 3, "shortest_Å": 1.95, "mean_Å": 2.03}, "W": {"count": 1, "shortest_Å": 2.83, "mean_Å": 2.83}}, "charge_e": 0.89, "volume_Å³": 3.5, "moment_μB": 0.0, "atoms_near": "N -0.38 -0.02 -1.91; N 1.07 0.06 1.71; N -0.09 2.10 -0.28; W 0.77 1.80 -2.04; Si -0.89 2.50 1.19; Si 0.40 -1.30 2.65; Si 2.58 -0.93 1.24; Si -0.47 -3.01 0.29; N -2.21 1.52 1.53; Si -1.86 0.71 -2.36; Si 1.59 1.70 2.11; Si 0.45 -1.08 -2.96; N -3.01 -1.10 0.13; Si 2.70 1.86 -0.04; Si -3.21 0.59 0.50; N 2.02 -1.34 -2.26; N -3.09 1.30 -1.13"}, "host_atoms_displaced_over_1_Å_at_the_start": {}, "rise_in_the_cell's_pressure_on_insertion_GPa": 0.11, "estimated_change_at_a_relaxed_volume_eV": {"solution_energy": 0.0, "barrier": -0.01}, "at_the_top": {"neighbours": {"N": {"count": 3, "shortest_Å": 1.9, "mean_Å": 1.98}, "Si": {"count": 3, "shortest_Å": 2.34, "mean_Å": 2.54}}, "charge_e": 0.88, "volume_Å³": 3.2, "moment_μB": 0.0, "atoms_near": "N -1.17 1.42 -0.46; N -0.14 -1.59 1.10; N 2.08 -0.09 -0.15; Si 1.57 -1.56 0.74; Si 0.15 2.44 -0.78; Si -2.22 0.49 -1.47; N -2.00 -1.21 -1.80; N 1.27 2.60 0.56; Si -0.86 -1.16 2.60; Si 2.62 1.55 0.19; N -0.20 0.35 3.04; N 0.95 2.03 -2.22; Si -1.92 -2.58 -0.62; N -3.49 0.50 -0.23; Si 0.59 -3.09 -1.65"}, "moving_most_across_the_top": "the guest", "at_the_end": {"neighbours": {"N": {"count": 5, "shortest_Å": 1.99, "mean_Å": 2.19}, "Si": {"count": 3, "shortest_Å": 2.53, "mean_Å": 2.56}, "W": {"count": 2, "shortest_Å": 3.26, "mean_Å": 3.27}}, "charge_e": 0.89, "volume_Å³": 3.0, "moment_μB": 0.0}, "jump_Å": 3.1, "neighbours_left_behind": 3, "other_atoms_that_moved_over_1_Å": [], "band": [[0.0, 0.0], [0.6, 0.14], [1.2, 0.55], [1.7, 0.7], [2.2, 0.82], [2.7, 0.65], [3.1, 0.48]], "other_bands'_tops_eV": ["0.82", "2.44 (unfinished)", "3.76 (unfinished)"], "proposed_paths_that_gave_no_band": 1, "moved_with_spin": false, "rise_in_the_cell's_pressure_from_start_to_top_GPa": 0.42}}, {"cell": 2, "solution_energy_eV": {"r²SCAN": -1.16, "PBEsol": -1.26, "RPBE": -0.98}, "barrier_eV": {"r²SCAN": 0.95, "PBEsol": 1.11, "RPBE": 0.85}, "top_over_the_element_eV": {"r²SCAN": -0.21, "PBEsol": -0.15, "RPBE": -0.13}, "end_over_start_eV": {"r²SCAN": 0.78, "PBEsol": 0.97, "RPBE": 0.71}, "log10_of_the_hop's_rate_per_s": {"100 °C": {"r²SCAN": 0.1, "PBEsol": -2.1, "RPBE": 1.4, "spread": 3.5}, "400 °C": {"r²SCAN": 6.0, "PBEsol": 4.9, "RPBE": 6.8, "spread": 1.9}}, "in_r²SCAN": {"start's_distance_from_the_void_Å": 1.2, "at_the_start": {"neighbours": {"N": {"count": 2, "shortest_Å": 2.0, "mean_Å": 2.09}, "Si": {"count": 2, "shortest_Å": 2.48, "mean_Å": 2.65}, "W": {"count": 5, "shortest_Å": 2.68, "mean_Å": 2.84}}, "charge_e": 0.86, "volume_Å³": 3.1, "moment_μB": 0.0, "atoms_near": "N -0.60 1.27 1.42; N -1.39 -0.40 -1.62; Si -0.93 1.32 -1.89; W 0.27 -2.48 0.98; N 1.50 -1.16 1.91; W 1.76 -1.22 -1.67; Si -2.21 1.55 0.79; W 0.55 0.30 2.77; W -0.70 -2.40 -1.49; W 1.50 1.86 -1.88; N -2.01 2.20 -0.80; N 1.57 2.74 -0.06; N -3.16 0.11 0.64; W 0.47 2.95 1.60; W 2.92 -1.68 0.55; W -3.20 -1.23 -1.03; W -2.68 -1.41 1.93"}, "host_atoms_displaced_over_1_Å_at_the_start": {}, "rise_in_the_cell's_pressure_on_insertion_GPa": 0.29, "estimated_change_at_a_relaxed_volume_eV": {"solution_energy": 0.0, "barrier": -0.02}, "at_the_top": {"neighbours": {"N": {"count": 3, "shortest_Å": 1.93, "mean_Å": 2.12}, "W": {"count": 5, "shortest_Å": 2.56, "mean_Å": 2.72}}, "charge_e": 0.87, "volume_Å³": 3.0, "moment_μB": 0.0, "cell's_moment_μB": 0.4, "atoms_near": "N -0.37 -1.77 0.67; N -0.15 1.81 -1.12; N 2.28 -0.33 -0.01; N -2.43 0.63 0.26; N 1.12 0.33 2.26; W 1.83 1.37 -1.15; W -1.35 2.23 0.35; W 1.12 -2.28 -0.72; W -2.00 -0.86 1.51; W 0.11 2.04 2.32; Si 2.65 -0.11 1.65; W -0.05 -1.77 -2.96; W -0.08 1.46 -3.14; W -1.76 -3.06 -0.13"}, "moving_most_across_the_top": "the guest", "at_the_end": {"neighbours": {"N": {"count": 3, "shortest_Å": 1.89, "mean_Å": 1.94}, "Si": {"count": 1, "shortest_Å": 2.56, "mean_Å": 2.56}, "W": {"count": 6, "shortest_Å": 2.63, "mean_Å": 2.77}}, "charge_e": 0.85, "volume_Å³": 2.7, "moment_μB": 0.0, "cell's_moment_μB": 0.4}, "jump_Å": 2.83, "neighbours_left_behind": 8, "other_atoms_that_moved_over_1_Å": ["W 1.1"], "band": [[0.0, 0.0], [0.1, 0.51], [0.1, 0.48], [0.5, 0.47], [0.8, 0.44], [1.4, 0.65], [2.1, 1.0], [2.8, 0.83]], "other_bands'_tops_eV": ["1.34", "1.34 (unfinished)", "2.49 (unfinished)", "3.49 (unfinished)"], "moved_with_spin": false, "rise_in_the_cell's_pressure_from_start_to_top_GPa": 0.57}}, {"cell": 3, "doubts": ["Some of these results are doubtful; see the notes after them."], "solution_energy_eV": {"r²SCAN": -1.67, "PBEsol": -1.68, "RPBE": -1.36}, "barrier_eV": {"r²SCAN": 0.83, "PBEsol": 0.84, "RPBE": 0.81}, "top_over_the_element_eV": {"r²SCAN": -0.84, "PBEsol": -0.84}, "end_over_start_eV": {"r²SCAN": 0.65, "PBEsol": 0.65, "RPBE": 0.61}, "log10_of_the_hop's_rate_per_s": {"100 °C": {"r²SCAN": 1.7, "PBEsol": 1.6, "RPBE": 2.0, "spread": 0.4}, "400 °C": {"r²SCAN": 6.9, "PBEsol": 6.9, "RPBE": 7.1, "spread": 0.2}}, "host_settled_by_eV": {"r²SCAN": 0.65}, "in_r²SCAN": {"start's_distance_from_the_void_Å": 0.5, "at_the_start": {"neighbours": {"N": {"count": 4, "shortest_Å": 1.98, "mean_Å": 2.19}, "Si": {"count": 2, "shortest_Å": 2.72, "mean_Å": 2.76}, "W": {"count": 2, "shortest_Å": 2.94, "mean_Å": 3.07}}, "charge_e": 0.89, "volume_Å³": 3.4, "moment_μB": 0.0, "atoms_near": "N -0.03 -0.14 1.97; N -0.51 1.97 -0.30; N 1.33 -0.63 -1.77; N -2.40 -0.07 -0.20; Si -2.02 1.49 -1.05; Si -0.97 -1.57 2.11; Si 1.02 2.50 -0.99; W 2.64 0.53 -1.17; N -1.31 -2.55 0.70; Si -2.50 -1.77 -0.33; Si -0.91 2.69 1.29; W 1.79 0.18 2.66; N 3.04 0.47 0.99; N -2.16 1.65 1.91; Si 1.50 -2.37 -1.83; Si -3.08 0.29 1.43; N 1.86 -2.06 2.19"}, "host_atoms_displaced_over_1_Å_at_the_start": {}, "rise_in_the_cell's_pressure_on_insertion_GPa": 0.16, "estimated_change_at_a_relaxed_volume_eV": {"solution_energy": 0.0, "barrier": -0.01}, "at_the_top": {"neighbours": {"N": {"count": 2, "shortest_Å": 1.94, "mean_Å": 2.1}, "Si": {"count": 2, "shortest_Å": 2.49, "mean_Å": 2.5}}, "charge_e": 0.9, "volume_Å³": 3.6, "moment_μB": 0.0, "atoms_near": "N 1.79 0.36 -0.66; N 0.48 -2.15 -0.43; Si -2.20 -0.71 0.91; N -2.06 0.99 0.99; Si 1.99 -1.39 -0.67; N -0.92 -1.46 1.87; N -2.23 -1.22 -0.72; N -0.65 0.07 -2.69; Si -1.62 2.56 0.18; N -0.12 3.05 0.91; Si -2.22 -0.42 -2.26; Si -0.49 1.75 -2.77; Si -0.57 -0.48 3.29; N 0.38 0.94 3.22; W -1.11 -2.88 -1.40; W 3.03 1.56 0.03; N -1.46 2.65 -1.59; W 0.24 -3.23 1.31; N 3.13 -1.63 0.51"}, "moving_most_across_the_top": "the guest", "at_the_end": {"neighbours": {"N": {"count": 4, "shortest_Å": 1.96, "mean_Å": 2.1}, "Si": {"count": 3, "shortest_Å": 2.45, "mean_Å": 2.59}, "W": {"count": 1, "shortest_Å": 2.96, "mean_Å": 2.96}}, "charge_e": 0.89, "volume_Å³": 3.2, "moment_μB": 0.0}, "jump_Å": 2.37, "neighbours_left_behind": 7, "other_atoms_that_moved_over_1_Å": [], "band": [[0.0, 0.0], [0.4, 0.13], [0.8, 0.47], [1.2, 0.73], [1.6, 0.85], [2.0, 0.77], [2.4, 0.67]], "other_bands'_tops_eV": ["0.85", "0.85", "0.85", "3.90 (unfinished)"], "moved_with_spin": false, "rise_in_the_cell's_pressure_from_start_to_top_GPa": 0.17}, "notes_on_the_results": {"doubts": ["The host settled by 0.7 eV around this guest, so its cell is no longer quite the one that other guests met."]}}, {"cell": 3, "solution_energy_eV": {"PBEsol": -0.7, "RPBE": -0.55}, "barrier_eV": {"RPBE": 0.58}, "top_over_the_element_eV": {"PBEsol": -0.11}, "end_over_start_eV": {"PBEsol": 0.39, "RPBE": 0.42}, "log10_of_the_hop's_rate_per_s": {"100 °C": {"r²SCAN": 5.3, "PBEsol": 4.9, "RPBE": 5.0, "spread": 0.4}, "400 °C": {"r²SCAN": 8.9, "PBEsol": 8.7, "RPBE": 8.8, "spread": 0.2}}, "in_r²SCAN": {"start's_distance_from_the_void_Å": 0.4, "at_the_start": {"neighbours": {"N": {"count": 3, "shortest_Å": 1.93, "mean_Å": 2.13}, "Si": {"count": 3, "shortest_Å": 2.5, "mean_Å": 2.55}, "W": {"count": 4, "shortest_Å": 2.59, "mean_Å": 2.7}}, "charge_e": 0.84, "volume_Å³": 2.7, "moment_μB": 0.0, "atoms_near": "N 0.87 0.05 1.72; N -0.67 1.88 0.35; N -1.50 -1.90 -0.14; Si -0.19 -2.22 -1.13; Si -2.25 -0.79 0.93; W -0.91 0.93 2.23; Si 0.78 1.25 -2.13; W 2.28 -1.10 0.98; W 1.87 -1.09 -1.68; W -2.33 1.36 -0.64; N -0.96 1.39 -2.30; Si 0.73 2.85 0.24; N 0.93 -2.53 1.74; Si 0.48 -1.36 2.95; N 1.44 2.68 -1.37; N 1.90 2.60 1.42; N -2.94 -0.33 -1.92"}, "host_atoms_displaced_over_1_Å_at_the_start": {}, "rise_in_the_cell's_pressure_on_insertion_GPa": 1.02, "estimated_change_at_a_relaxed_volume_eV": {"solution_energy": -0.02, "barrier": 0.01}, "at_the_top": {"neighbours": {"N": {"count": 4, "shortest_Å": 1.88, "mean_Å": 2.15}, "Si": {"count": 3, "shortest_Å": 2.22, "mean_Å": 2.43}, "W": {"count": 4, "shortest_Å": 2.49, "mean_Å": 2.82}}, "charge_e": 0.85, "volume_Å³": 2.7, "moment_μB": 0.0, "atoms_near": "N -0.54 -0.94 1.53; N 0.42 1.64 1.19; Si -0.79 2.07 0.08; N -0.06 1.75 -1.52; N -2.10 0.99 0.18; Si -0.67 0.34 -2.36; W 0.90 -2.17 0.83; Si 2.39 -0.65 -0.79; W 0.47 -2.02 -1.87; W 0.24 0.50 2.91; W -2.32 -0.05 1.95; Si 2.08 2.13 1.28; W 2.23 1.64 -2.04; N -2.41 0.44 -2.49"}, "moving_most_across_the_top": "the guest", "at_the_end": {"neighbours": {"N": {"count": 3, "shortest_Å": 1.87, "mean_Å": 2.16}, "Si": {"count": 4, "shortest_Å": 2.27, "mean_Å": 2.44}, "W": {"count": 6, "shortest_Å": 2.57, "mean_Å": 2.92}}, "charge_e": 0.84, "volume_Å³": 2.6, "moment_μB": 0.0}, "jump_Å": 2.83, "neighbours_left_behind": 6, "other_atoms_that_moved_over_1_Å": [], "band": [[0.0, 0.0], [0.5, 0.17], [1.1, 0.48], [1.7, 0.56], [2.4, 0.48], [2.7, 0.48], [2.8, 0.43]], "other_bands'_tops_eV": ["0.73", "1.03", "1.01 (unfinished)", "1.39 (unfinished)"], "moved_with_spin": false, "rise_in_the_cell's_pressure_from_start_to_top_GPa": -0.13}}], "run_times": ["a search for paths on the learned potential PET-MAD-S 1.6 (113 atoms): 3,414 s on 16 vCPUs (AMD EPYC).", "r²SCAN relaxations and elastic bands in our DFT code, for a guest in a void, 17 runs (113 atoms): 21 to 110 s each on one H100.", "searches for saddles and their ends with a learned potential, and not DFT, 8 runs (113 atoms): 17 to 86 s each on one shared H100.", "a search for paths on the learned potential PET-MAD-S 1.6, 3 runs (113 atoms): 1,350 to 2,024 s each on 4 vCPUs (AMD EPYC).", "searches for lower electronic states, and single points in r²SCAN, PBEsol and RPBE, in our DFT code, 9 runs (112 to 113 atoms): 30 to 132 s each on one H100.", "r²SCAN relaxation of an element's crystal in our DFT code (1 atoms): 8 s on 8 vCPUs (AMD EPYC).", "PBEsol relaxation of an element's crystal in our DFT code (1 atoms): 7 s on 8 vCPUs (AMD EPYC).", "RPBE relaxation of an element's crystal in our DFT code (1 atoms): 6 s on 8 vCPUs (AMD EPYC).", "searches for lower electronic states, and single points in r²SCAN, PBEsol and RPBE, in our DFT code, 2 runs (112 atoms): 32 s each on one H200."]}